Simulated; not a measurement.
{"formula": "MgF2", "space_group": "P4_2/mnm", "property": "the electronic and static permittivities, Born charges and optical vibrations at Γ", "method": {"name": "the dielectric response, starting from the crystal as relaxed in PBE", "program": "our DFT code", "run_in": "PBE", "as_run": ["Our DFT code calculated the response to a field and the vibrations at Γ by perturbation theory in PBE, for the relaxed crystal."], "by_quantity": ["birefringence: PBE, of the electrons alone, at long wavelengths; in size", "refractive index: PBE, of the electrons alone, at long wavelengths"], "in_general": "Perturbation theory gives the electronic permittivity and, except in most magnets, the Born charges. Where it can't take the ground state's functional, another stands in. Harmonic vibrations give the ions' part. Against measurements, r²SCAN's electronic permittivity was typically 5% off (HSE06's 2%), at worst 31% high or 66% low, and the top frequency 3%. Across 120 crystals, r²SCAN's static permittivity was typically 4% off below 20, and 21% above. Our DFT code gives the electrons' response and force constants. A repeat uses VASP. Our own scripts take slopes where runs give only forces or Berry phases, impose symmetry and sum rules, find the modes, and apply Gonze and Lee's formulas."}, "notes": ["Our DFT code calculated the response to a field and the vibrations at Γ by perturbation theory in PBE, for the relaxed crystal."], "values": {"electronic_permittivity": 2.01, "static_permittivity": 5.6, "refractive_index": 1.418, "birefringence": 0.014, "lowest_optical_vibration_at_Γ_in_cm⁻¹": 92, "highest_vibration_at_Γ_without_the_longitudinal_shift_in_cm⁻¹": 487, "highest_vibration_at_Γ_with_the_longitudinal_shift_in_cm⁻¹": 589}, "structure": {"cell": {"a": 4.699, "c": 3.093}, "sites": [["Mg", "2a", 0, 0, 0], ["F", "4f", 0.3036, 0.3036, 0]], "relaxed_in": "PBE", "starting_structure": "a measured one from the Crystallography Open Database"}, "notes_on_the_results": {"notes": ["Electronic permittivity ε∞, with the ions held: 2.00 in the plane of a and b and 2.04 along c, with a mean of 2.01. Well below the gap and above the vibrations, the mean gives a refractive index of 1.418, and the birefringence is 0.014, with the higher index for a field along c.", "Born charges in e, as means over directions: Mg +2.03, F −1.01 (principal values −1.22, −1.05 and −0.78).", "Static permittivity, with the ions free and the cell held: 5.91 in the plane of a and b and 5.10 along c, with a mean of 5.64. Of the 3.63 that the ions add to the mean, 1.53 comes from the vibration at 237 cm⁻¹ (kinetic energy 70% F and 30% Mg), 1.02 from that at 372 cm⁻¹ (61% Mg and 39% F) and 0.64 from that at 422 cm⁻¹ (55% F and 45% Mg). The polar vibrations' mean frequency, weighted by what each adds and taken over inverse squares, is 296 cm⁻¹.", "Optical vibrations at Γ, without the longitudinal shift, in cm⁻¹: 92, 199, 237* (×2), 273 (×2), 289, 372*, 377, 381* (×2), 394, 422* (×2), 487. Those marked * are infrared-active. The lowest one's kinetic energy is 100% F, and the highest one's 100% F. With the field that a long polar wave brings, the highest frequency in any direction is 589 cm⁻¹, and that vibration's kinetic energy is 61% Mg and 39% F."]}, "run_times": {"this_calculation": ["Our DFT code, PBE DFPT Γ-point phonons, permittivity and Born charges with their ground state (6 atoms, 128 k-points): 54 s on 4 vCPUs (Intel Xeon)."]}}